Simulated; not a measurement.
{"formula": "SnP2O6F2", "space_group": "P-3", "property": "spin–orbit splittings at the band edges", "method": {"name": "r²SCAN with spin–orbit coupling", "program": "dft", "known_error": "In our tests on 11 semiconductors with no atom heavier than tellurium, r²SCAN's split-off energies were typically 5% under the measured ones (in Carrier and Wei, arXiv:cond-mat/0403409), while its gaps are usually too narrow, and its spin splittings have had only one test against measurement (Sakano et al., arXiv:1205.3005)."}, "notes": ["The bands, and so the gap, were made self-consistent with spin–orbit coupling, with no atom moved.", "The crystal has an inversion, which with time reversal keeps every level twofold, so no band's spins are split.", "The remaining notes are on the crystal's structure and ground state.", "The gap in r²SCAN+rVV10 is typically 20 to 30% too narrow, by our tests."], "caution": "The crystal's structure or ground state is in some doubt; see the notes after the results.", "values": {"r²SCAN_gap_without_the_coupling_eV": 5.44, "r²SCAN_gap_with_the_coupling_eV": 5.44, "valence_top_at": "L", "conduction_bottom_at": "Γ", "valence_spin_splitting_meV": 0, "valence_spin_splitting_coefficient_α_eV_Å": 0, "conduction_spin_splitting_meV": 0, "conduction_spin_splitting_coefficient_α_eV_Å": 0}, "structure": {"cell": {"a": 5.005, "c": 6.66}, "sites": [["Sn", "1a", 0, 0, 0], ["P", "2d", "1/3", "2/3", 0.2386], ["O", "6g", 0.0645, 0.356, 0.1785], ["F", "2d", "1/3", "2/3", 0.4699]], "relaxed_in": "r²SCAN+rVV10", "starting_structure": "a calculated one from the Open Quantum Materials Database"}, "ground_state": {"method": "r²SCAN+rVV10", "program": "dft", "energy_above_hull_meV_per_atom": 0, "magnetic_order": "none"}, "notes_on_the_results": {"notes": ["Without the coupling, neither edge is a threefold level that lies clear of the other bands, so no split-off energy is given.", "The remaining notes are on the crystal's structure and ground state.", "The crystal's relaxation moved far from the starting structure."]}, "run_times": {"this_property": ["r²SCAN single point, 2 runs (11 atoms): 6 s (81 k-points) and 9 s (288 k-points) on 4 vCPUs (AMD EPYC).", "r²SCAN single point with band energies, 2 runs (11 atoms, 81 k-points): 6 s (bands at 25 k-points) and 10 s (bands at 88 k-points) on 4 vCPUs (AMD EPYC).", "r²SCAN+SOC single point with band energies (11 atoms, 81 k-points, with a search for the band edges over many further k-points): 7 s on 16 vCPUs (AMD EPYC).", "Together these used 3.9 vCPU-minutes."]}}